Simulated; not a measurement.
{"formula": "Fe", "space_group": "Im-3m", "property": "relaxed structure and ground state", "method": {"name": "revPBE", "program": "dft", "in_general": "The crystal is relaxed with density functional theory in a plane-wave PAW code, using revPBE, a GGA functional, with spin. DFT starts from a learned potential's guess (PET-MAD or PET-OMat) where that lies near the starting structure, and from the starting structure too where the guess goes far. A few collinear magnetic orders are tried wherever a moment survives, and the relaxation keeps the starting symmetry unless such an order lowers it. All this is at 0 K, for perfectly ordered crystals, without zero-point energy, spin–orbit coupling, a Hubbard U or long-range dispersion forces."}, "structure": {"cell": {"a": 2.853}, "sites": [["Fe", "2a", 0, 0, 0]], "relaxed_in": "revPBE", "starting_structure": "a measured one from the Crystallography Open Database", "before_relaxation": {"space_group": "Im-3m", "cell": {"a": 2.865}, "sites": [["Fe", "2a", 0, 0, 0]]}}, "values": {"volume_Å3_per_atom": 11.61, "density_g_per_cm3": 7.99, "formation_energy_eV_per_atom": 0.0, "band_gap_eV": 0.0, "magnetic_order": "ferromagnetic", "net_spin_moment_μB_per_formula_unit": 2.21, "largest_atomic_spin_moment_μB": 2.27}, "measured": ["Measured at 298 K: a = 2.865 Å (Zhang and Guyot, Physics and Chemistry of Minerals, 1999; COD 9006587). The relaxed volume is 1.2% smaller."], "notes_on_the_results": {"notes": ["Relaxed Fe: space group Im-3m, 1 atom in the primitive cell, 11.61 Å³ per atom, 7.99 g/cm³", "Neighbours: Fe has 14 Fe (8 at 2.47 and 6 at 2.85 Å).", "Formation energy: 0.000 eV per atom, from ferromagnetic bcc Fe (space group Im-3m).", "Magnetism: ferromagnetic, with a net moment of 2.21 μB per formula unit (μ₀M = 2.223 T). The moments within atomic spheres, whose radii are about 0.4 of each atom's shortest bond and so grow with it, are Fe 2.27 μB.", "This is the lowest state found from nine collinear starts. On the structure relaxed from parallel spins, rougher runs with fewer k-points give the states these energies in meV per Fe, by the share of Fe–Fe pairs that are opposed: parallel, 0; 1/4 at 2.47 Å and 1/3 at 2.85 Å, +83; half at 2.47 Å and 1/3 at 2.85 Å, +177; half at 2.47 Å and all at 2.85 Å, +187; all at 2.47 Å and none at 2.85 Å (1.6 μB on Fe), +473. With each relaxed and with the full k-points, the best other state lies 66 meV per Fe higher. The best other state turns over less often than the simplest orders do, as with two layers up and two down, or unevenly, as with one spin in four. The lowest of those simplest orders lies at +221 meV per Fe in the rougher runs. The list leaves out further states, from +221 up.", "Band gap (revPBE): none, so it is a metal. The density of states at the Fermi level, averaged over about 0.1 eV, is 1.01 per eV per atom. Its spin polarisation is 51%, in favour of the majority spin."]}, "run_times": {"this_calculation": ["revPBE single point, 13 runs: from 1 s (1 atom, 17×17×17 k-mesh, light settings) to 11 s (4 atoms, 2,000 k-points, spin-polarised, light settings) on 4 vCPUs, summing to 44 s.", "revPBE relaxation, 5 runs (spin-polarised): from 12 s (1 atom, 27×27×27 k-mesh, 4 steps) to 61 s (2 atoms, 4,000 k-points, 12 steps) on 4 vCPUs, summing to 2.8 min.", "revPBE relaxation, 2 runs (spin-polarised): 21 s (2 atoms, 9,408 k-points, 4 steps) and 25 s (4 atoms, 4,840 k-points, 5 steps) on 16 vCPUs (AMD EPYC).", "revPBE single point with band energies (1 atom, 27×27×27 k-mesh, bands at 514 k-points, spin-polarised): 6 s on 4 vCPUs (AMD EPYC).", "Together these used 27 vCPU-minutes."]}}